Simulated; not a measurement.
{"formula": "LuVO4", "space_group": "I4_1/amd", "property": "relaxed structure and ground state", "method": {"name": "RPBE", "program": "dft", "in_general": "The crystal is relaxed with density functional theory in a plane-wave PAW code, using RPBE, a GGA functional, with spin. DFT starts from a learned potential's guess (PET-MAD or PET-OMat) where that lies near the starting structure, and from the starting structure too where the guess goes far. A few collinear magnetic orders are tried wherever a moment survives, and the relaxation keeps the starting symmetry unless such an order lowers it. All this is at 0 K, for perfectly ordered crystals, without zero-point energy, spin–orbit coupling, a Hubbard U or long-range dispersion forces."}, "structure": {"origin_choice": 2, "cell": {"a": 7.17, "c": 6.31}, "sites": [["Lu", "4a", 0, 0.75, 0.125], ["V", "4b", 0, 0.25, 0.375], ["O", "16h", 0, 0.0643, 0.2006]], "relaxed_in": "RPBE", "starting_structure": "a measured one from the Crystallography Open Database", "before_relaxation": {"space_group": "I4_1/amd", "origin_choice": 2, "cell": {"a": 7.023, "c": 6.23}, "sites": [["Lu", "4a", 0, 0.75, 0.125], ["V", "4b", 0, 0.25, 0.375], ["O", "16h", 0, 0.0638, 0.2039]]}}, "values": {"volume_Å3_per_atom": 13.52, "density_g_per_cm3": 5.94, "formation_energy_eV_per_atom": -2.842, "band_gap_eV": 2.91, "least_direct_gap_eV": 2.91, "magnetic_order": "none"}, "measured": ["Measured at 298 K: a = 7.023 Å and c = 6.230 Å (Patwe et al., American Mineralogist, 2009; COD 9013518). The relaxed volume is 5.6% larger. In the measured cell, the relaxed fractional coordinates put every atom within 0.03 Å of its measured place."], "notes_on_the_results": {"notes": ["Relaxed LuVO₄: space group I4_1/amd, 12 atoms in the primitive cell, 13.52 Å³ per atom, 5.94 g/cm³", "Neighbours: Lu has 8 O (4 at 2.30 and 4 at 2.45 Å) [distorted LuO₈ triangular dodecahedron]. V has 4 O at 1.73 Å [VO₄ tetrahedron, angles 101 to 114°]. O has 1 V at 1.73 Å and 2 Lu at 2.30 and 2.45 Å. The shortest Lu–V distance is 3.16 Å, Lu–Lu 3.92 Å and V–V 3.92 Å.", "Formation energy: −2.842 eV per atom, from hcp Lu (space group P6_3/mmc), bcc V (space group Im-3m) and O₂ molecules.", "Magnetism: no moments survive from a start with parallel spins.", "Band gap (RPBE): 2.91 eV, direct, at Γ."]}, "run_times": {"this_calculation": ["RPBE single point, 2 runs (12 atoms): 8 s (4×4×4 k-mesh, spin-polarised) and 8 s (256 k-points) on 4 vCPUs (AMD EPYC).", "RPBE relaxation (12 atoms, 4×4×4 k-mesh, 6 steps): 26 s on 4 vCPUs (Intel Xeon).", "RPBE single point with band energies, 3 runs (12 atoms, 4×4×4 k-mesh): from 25 s (bands at 10 k-points) to 32 s (bands at 60 k-points) on 4 vCPUs (Intel Xeon), summing to 85 s.", "Together these used 8.5 vCPU-minutes."]}}